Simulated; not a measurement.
{"formula": "KPrS2", "space_group": "R-3m", "property": "lattice thermal conductivity", "of": {"temperature_K": 600}, "method": {"name": "the phonons' Boltzmann equation with three-phonon, four-phonon and isotope scattering, and wave-like tunnelling between branches, on forces from r²SCAN+rVV10", "program": "Our DFT code, phono3py 4.13 and FourPhonon 1.3, with our own scripts for the force constants", "known_error": "In our test of r²SCAN near 300 K on 44 crystals that are bonded in three dimensions, it lay typically 13% above single crystals' measured values and 50% above polycrystals', and one in ten was off by a factor of 2."}, "notes": ["The conductivity is a mean over directions, for the perfect lattice as it is at 0 K, whether or not that survives to this temperature.", "The force constants were fitted to the forces in 108 randomly displaced supercells, with Born charges found by perturbation theory in our DFT code with r²SCAN.", "The strongest bonds set the cubic forces' share, which says little of a loosely held atom.", "The carriers' medians are weighted by the heat that each mode carries, and that of the free path needn't be the product of the other two. These medians follow whichever modes still carry the heat, so more scattering can raise them.", "The carriers' speed along a direction is only its part that way, and the figures that name no direction are of the mean.", "Branches are counted from the lowest at each wavevector.", "The phonons' mesh has 3,969 wavevectors, and a listed mode's share of the heat is that of all its equivalent wavevectors together. The modes nearest Γ also stand for the longer waves that the mesh misses, so their shares, and those of the lowest frequencies, depend on the mesh.", "Tunnelling between branches is in the conductivity, and is left out of the shares of the heat and of the medians.", "The 4f levels of Pr, which scatter phonons and hold heat in a real crystal, are left out.", "Wavevectors q are in the reciprocal axes of the conventional cell.", "Our tests of these vibrations against measurement had no crystal with a partly filled 4f shell in the core.", "The remaining notes are on the crystal's structure and ground state.", "Pr is calculated as trivalent, with its 4f electrons held in the core, so their moment and levels are left out. Its PAW file is pslibrary's, regenerated with an added f projector that was set by agreement with VASP.", "The gap in r²SCAN+rVV10 is usually too narrow, but the 4f levels that are left out, above all Pr's and Tb's, can really lie inside a wide gap, and make the real one narrower still."], "caution": "The crystal's structure or ground state is in some doubt; see the notes after the results.", "values": {"conductivity_W_per_m_K": 2.1, "conductivity_by_axis_W_per_m_K": {"a": 2.5, "b": 2.5, "c": 1.2}, "isotopically_pure_conductivity_W_per_m_K": 2.1, "conductivity_in_100_nm_grains_W_per_m_K": 1.7, "conductivity_by_axis_within_one_100_nm_grain_W_per_m_K": {"a": 2.1, "b": 2.1, "c": 0.87}, "frequency_below_which_heat_is_carried_in_100_nm_grains_cm-1": {"50%": 72, "90%": 128}, "percent_of_heat_by_the_lowest_three_branches_in_100_nm_grains": 81, "lattice_thermal_diffusivity_mm2_per_s": 1.4, "isochoric_heat_capacity_MJ_per_m3_K": 1.46, "heat_carriers": {"median_free_path_nm": 10, "median_speed_km_per_s": 2.3, "median_lifetime_ps": 4.4, "percent_of_heat_capacity_that_carries_half_the_heat": 3.0}, "heat_carriers_along_the_best_direction": {"median_speed_km_per_s": 1.8, "median_lifetime_ps": 4.1, "percent_of_heat_capacity_that_carries_half_the_heat": 2.2}, "heat_carriers_along_the_worst_direction": {"median_speed_km_per_s": 1.7, "median_lifetime_ps": 12, "percent_of_heat_capacity_that_carries_half_the_heat": 0.3}, "frequency_below_which_heat_is_carried_cm-1": {"50%": 65, "90%": 122}, "percent_of_heat_by_frequency_cm-1": {"0 to 20": 9, "20 to 40": 20, "40 to 60": 16, "60 to 80": 20, "80 to 100": 16, "100 to 120": 9, "120 to 140": 4, "140 to 160": 2, "over 160": 5}, "percent_of_heat_by_branch": {"1": 24, "2": 32, "3": 29, "4": 6, "5": 3, "6": 2, "7 to 12": 5}, "modes_that_carry_the_most_heat": [{"branch": 3, "at": "q = (1/21, 0, 0)", "equivalent_wavevectors": 6, "frequency_cm-1": 22, "speed_km_per_s": 5.1, "lifetime_ps": 21, "percent_of_heat": 2.6}, {"branch": 2, "at": "q = (1/21, 0, 1/3)", "equivalent_wavevectors": 6, "frequency_cm-1": 18, "speed_km_per_s": 2.8, "lifetime_ps": 60, "percent_of_heat": 2.1}, {"branch": 1, "at": "q = (0, 1/21, 1/3)", "equivalent_wavevectors": 6, "frequency_cm-1": 18, "speed_km_per_s": 2.7, "lifetime_ps": 53, "percent_of_heat": 1.8}, {"branch": 3, "at": "q = (0, 0, 1/3)", "equivalent_wavevectors": 2, "frequency_cm-1": 21, "speed_km_per_s": 4.1, "lifetime_ps": 50, "percent_of_heat": 1.8}, {"branch": 1, "at": "q = (1/21, 0, 1/3)", "equivalent_wavevectors": 6, "frequency_cm-1": 17, "speed_km_per_s": 2.5, "lifetime_ps": 56, "percent_of_heat": 1.6}, {"branch": 2, "at": "q = (1/21, 0, 0)", "equivalent_wavevectors": 6, "frequency_cm-1": 13, "speed_km_per_s": 3.0, "lifetime_ps": 30, "percent_of_heat": 1.3}, {"branch": 3, "at": "q = (0, 1/21, 1/3)", "equivalent_wavevectors": 6, "frequency_cm-1": 29, "speed_km_per_s": 4.3, "lifetime_ps": 15, "percent_of_heat": 1.3}, {"branch": 3, "at": "q = (1/21, 1/21, 0)", "equivalent_wavevectors": 6, "frequency_cm-1": 38, "speed_km_per_s": 4.9, "lifetime_ps": 14, "percent_of_heat": 1.3}], "heat_capacity_weighted_anharmonic_linewidth_percent_of_frequency": 3.6, "cubic_forces_at_classical_thermal_displacements_percent_of_harmonic": 30, "four_phonon_percent_of_heat_carrying_phonons_scattering": 14, "tunnelling_percent_of_conductivity": 5}, "structure": {"cell": {"a": 4.206, "c": 21.872}, "sites": [["K", "3a", 0, 0, 0], ["Pr", "3b", 0, 0, 0.5], ["S", "6c", 0, 0, 0.2375]], "relaxed_in": "r²SCAN+rVV10", "starting_structure": "a measured one from the Crystallography Open Database"}, "ground_state": {"method": "r²SCAN+rVV10", "program": "our DFT code", "energy_above_hull_meV_per_atom": 0, "magnetic_order_without_4f_moments": "none"}, "notes_on_the_results": {"notes": ["The conductivity would be 19% higher without four-phonon scattering, and 1% lower in the relaxation-time approximation.", "Our own correction for the longest sound waves, which phono3py's mesh samples poorly, gives 6% of the conductivity.", "The grains' walls are taken to scatter every phonon. The conductivity in grains includes 0.11 W/(m K) of tunnelling, which was calculated again with the walls' scattering added to the modes' widths. The values by axis within one grain include tunnelling.", "Tunnelling isn't calculated again for the mean values without four-phonon scattering and with one isotope of each element, but is held at 0.11 W/(m K).", "By the fitted force constants, the lowest optical mode at Γ is 102 cm⁻¹, moving the atoms mostly perpendicular to c, with 75% of its kinetic energy on K and 25% on Pr; and the lowest mode of the waves that double the cell, at q = (0, 0, 3/2), is 44 cm⁻¹, moving the atoms mostly perpendicular to c, with 78% of its kinetic energy on Pr and 22% on S. A mode can be low because its atoms are heavy, so these shares needn't show which atom is held most loosely.", "A separate calculation of its harmonic spectrum, by frozen waves, found no imaginary mode at its own wavevectors.", "The remaining notes are on the crystal's structure and ground state.", "Learned potentials relaxed some other structures of this formula and put them higher, and DFT didn't calculate them, so one may still be lower."]}, "run_times": {"this_property": ["Drawing of randomly displaced supercells: 1 s on 4 vCPUs (AMD EPYC).", "Our DFT code, r²SCAN+rVV10 single point, 68 runs: from 6 s (24 atoms, 12 k-points) to 19 s (32 atoms, 24 k-points) on 16 vCPUs (AMD EPYC), summing to 12 min.", "Our DFT code, r²SCAN+rVV10 single point, 44 runs: from 10 s (16 atoms, 2×2×2 k-mesh) to 31 s (28 atoms, 8 k-points) on 4 vCPUs (AMD EPYC), summing to 14 min.", "Our DFT code, r²SCAN DFPT permittivity and Born charges with their ground state (4 atoms, 196 k-points, 256-point k-mesh for the field's response in a reduced basis, 672-point k-mesh for the sum of the electric susceptibility): 2.2 min on 4 vCPUs (AMD EPYC).", "phono3py and FourPhonon, phonon Boltzmann transport with three-phonon scattering and randomly sampled four-phonon processes, after a fit of force constants to given forces (4 atoms, 3,969 three-phonon q-points): 4.0 min on 16 vCPUs (AMD EPYC).", "Together these used 5.4 vCPU-hours."]}}